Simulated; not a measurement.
{"material": "amorphous SiO₂/largely crystalline HfO₂ with an oxide layer of 75% Lu and 25% V", "family": "dipole layers between amorphous silica and largely crystalline hafnia", "design": {"dopant": "Lu", "codopant": "V", "share": 25}, "added_cations_1e14_per_cm2": {"Lu": 5.44, "V": 1.81}, "method": "Learned potentials made this structure. NEP89 quenched the two films, and PET-MAD relaxed them, and then, with every mass set to 25 u, melted the middle of the stack at 5000 K, held it at 3200 K for 4.5 ps, cooled it to 1400 K in 9 ps and then to 100 K, and relaxed it. r²SCAN at 500 eV (PAW, Γ point, dipole correction) then relaxed it for up to 12 steps, towards 0.12 eV/Å. Atoms tagged 0 stayed where the potentials put them, and those tagged 2 moved as one body. The undoped stacks' and crystalline oxides' values were calculated beforehand in the DFT code, with the same PAW files. A threshold shift is the vacuum step of a blank, which is the same stack with a layer of HfO₂, less this stack's.", "check_against_measurements": "This method missed its check: for six elements, differences between mean shifts were 0.32 V off, where 0.25 was allowed and predicting no change gives 0.44. That supports a large change's direction, and not its size. The other quantities are unchecked. No measured shift was compared for Lu. No measured shift was compared for V.", "limits": "There is no silicon channel, gate metal or fixed charge, and the layer was put at the interface by hand. The potentials have no explicit long-range electrostatics. PET-MAD's energies favour large dipoles more than r²SCAN's do, so it probably exaggerates differences between layers. The slab's free faces can set its gap. The melt's height is fixed by an assumed volume for each oxide, which the added thickness mostly repeats.", "note": "This is one small glass. Its step scatters from glass to glass by 0.6 to 1.2 V, depending on the layer, so only the mean of many is a prediction. A state's shares are as the DFT code divides it among the atoms, and another division would give other shares.", "zero_of_the_shifts": "The blank only adds HfO₂ to HfO₂, which should shift nothing, yet its vacuum step lies 0.26 ± 0.05 V from that of the stack with no layer, for an unknown cause. So the zero of these shifts is unsure by about that much, and those from the blank were mostly more negative than the measured ones. This layer's mean shift is negative from the blank and positive from the stack with no layer, so the calculation doesn't show which way it moves a threshold.", "threshold_shift_of_all_cells_V": {"mean": -0.107, "standard_error": 0.081, "cells": 127, "mean_from_the_stack_with_no_layer": 0.166}, "r2SCAN": {"vacuum_step_hafnia_less_silica_eV": -0.062, "slab_gap_eV": 2.033, "highest_filled_state_shares": {"Si": 0.0, "O": 0.92, "Hf": 0.03, "Lu": 0.04, "V": 0.0}, "lowest_empty_state_shares": {"Si": 0.01, "O": 0.28, "Hf": 0.02, "Lu": 0.0, "V": 0.68}, "threshold_shift_V": -1.482, "largest_force_left_eV_per_angstrom": 0.084, "dopants": {"Lu": {"effective_coordination_number": 4.72, "oxygen_bond_angstrom": 2.187, "share_of_its_oxygens_on_Si": 0.43, "share_of_its_oxygens_on_Hf": 0.61}, "V": {"effective_coordination_number": 3.77, "oxygen_bond_angstrom": 1.712, "share_of_its_oxygens_on_Si": 0.25, "share_of_its_oxygens_on_Hf": 0.75}}, "Si_O_Si_bridges": 42, "oxygens_on_one_Si": 12, "O_O_bonds": 0}, "structure_from_the_learned_potentials": {"cell_angstrom": [10.5, 10.5, 29.0], "elements": "Si O Si Si Si O O O O Si O O Si O O O O O Si O O Si O O Si Si O Si O Si O O O O Si O O Si O Si O O O Si Si O Si Si Si O Si O O O Si O O O O O O O O Si O O O O O Si O O Hf O Hf O O O O O O Hf O O O Hf Hf O Hf O O Hf Hf Hf O O Hf O Hf O O Hf Hf Hf O Hf O O O Hf O O Hf Hf Hf O O O O O O Hf O O Hf O O O O O O O O O O Hf O O Hf Hf O O O O O Lu O O Lu O O O O V O Lu O O O O Lu Lu O O V Lu", "tags": "0000100111000100000111001101100111011011100001101100001110011011110010002212121222122121222221112111211221222211221221211221112222211111121111111111111111111111111111", "positions_angstrom": [[8.664, 9.329, 6.108], [10.185, 8.838, 6.047], [7.684, 6.596, 5.961], [7.259, 2.282, 8.387], [7.633, 9.064, 11.577], [2.057, 10.131, 6.029], [5.978, 1.662, 7.593], [8.263, 4.216, 15.9], [4.418, 7.716, 11.644], [2.738, 2.318, 9.011], [9.453, 3.037, 5.114], [3.985, 9.291, 7.504], [4.941, 5.082, 6.134], [10.077, 10.253, 9.452], [10.035, 4.465, 7.363], [1.264, 8.725, 8.093], [8.048, 9.364, 7.628], [1.68, 3.224, 8.161], [7.469, 8.053, 8.428], [7.203, 4.016, 12.266], [3.529, 7.328, 9.244], [2.204, 0.456, 11.452], [6.226, 5.941, 5.618], [8.746, 0.332, 5.498], [5.158, 4.368, 9.091], [3.692, 6.611, 10.667], [8.416, 2.32, 7.272], [9.141, 0.802, 10.328], [4.064, 3.209, 9.266], [5.539, 1.998, 6.048], [4.389, 0.881, 5.777], [3.866, 3.365, 13.44], [0.249, 7.649, 10.296], [7.78, 1.267, 9.529], [3.386, 0.126, 6.819], [2.346, 1.75, 10.493], [0.458, 5.032, 9.751], [2.026, 5.938, 5.982], [8.66, 10.306, 11.551], [4.661, 9.34, 11.489], [6.655, 3.691, 9.052], [6.88, 1.986, 5.125], [7.811, 8.13, 5.36], [4.512, 8.522, 8.806], [0.859, 4.606, 8.277], [9.823, 2.112, 10.898], [0.638, 6.165, 10.926], [1.22, 8.806, 6.471], [4.072, 7.415, 14.556], [4.809, 5.345, 10.476], [9.922, 4.499, 5.734], [8.8, 5.603, 5.339], [1.813, 5.718, 7.583], [5.887, 7.891, 8.287], [4.244, 3.044, 14.961], [10.241, 5.599, 12.095], [6.149, 9.703, 11.936], [4.932, 5.23, 7.738], [3.539, 5.602, 5.516], [1.835, 9.667, 10.547], [1.353, 0.663, 12.798], [0.9, 5.006, 5.218], [4.642, 9.662, 9.919], [0.684, 9.054, 9.572], [7.688, 8.266, 10.104], [7.781, 8.38, 13.077], [4.967, 3.49, 5.824], [1.839, 7.519, 5.729], [3.634, 10.398, 12.196], [8.409, 1.913, 5.701], [7.998, 6.759, 7.576], [3.024, 1.074, 8.062], [6.307, 5.252, 22.36], [7.418, 3.502, 22.069], [5.37, 10.5, 19.552], [10.14, 10.499, 21.872], [7.478, 10.314, 18.985], [7.749, 1.753, 23.883], [1.2, 1.793, 20.257], [4.94, 1.749, 23.835], [10.139, 3.495, 21.868], [3.642, 10.499, 23.458], [3.585, 1.023, 18.908], [2.17, 10.498, 22.066], [7.42, 0.004, 22.07], [8.857, 0.858, 18.02], [1.055, 1.749, 22.349], [0.794, 5.347, 20.234], [1.057, 8.749, 22.351], [2.498, 8.75, 23.881], [2.498, 1.752, 23.875], [8.894, 3.499, 23.456], [1.057, 5.248, 22.35], [5.104, 6.689, 19.784], [0.877, 0.316, 18.057], [0.914, 8.802, 20.216], [6.308, 8.753, 22.358], [9.288, 1.163, 16.037], [10.457, 7.122, 19.683], [0.48, 5.351, 16.168], [4.891, 0.002, 21.875], [7.45, 8.462, 18.126], [0.632, 9.124, 16.851], [8.894, 0.001, 23.458], [7.751, 5.25, 23.886], [7.64, 2.285, 15.359], [10.192, 1.75, 23.828], [4.941, 5.25, 23.834], [2.169, 6.999, 22.068], [6.304, 1.752, 22.359], [0.468, 9.597, 14.944], [0.976, 7.329, 17.807], [3.643, 6.998, 23.46], [3.64, 3.499, 23.458], [2.021, 10.5, 19.726], [10.137, 6.998, 21.868], [4.941, 8.749, 23.831], [6.068, 8.525, 20.119], [2.498, 5.249, 23.88], [7.011, 0.428, 14.478], [5.827, 4.317, 17.79], [8.897, 6.999, 23.459], [7.751, 8.755, 23.885], [8.332, 6.605, 16.778], [0.243, 3.48, 19.665], [7.307, 1.975, 17.312], [4.89, 7.0, 21.875], [10.192, 5.247, 23.825], [4.89, 3.499, 21.876], [2.17, 3.501, 22.063], [10.193, 8.744, 23.827], [2.699, 9.534, 16.567], [3.44, 6.345, 18.638], [5.454, 9.675, 17.666], [9.468, 4.799, 18.403], [10.493, 1.012, 14.387], [5.822, 7.145, 17.846], [7.419, 7.003, 22.075], [2.314, 5.395, 17.186], [3.979, 8.381, 17.58], [8.595, 7.435, 19.37], [4.076, 1.506, 15.468], [6.112, 1.744, 20.201], [9.158, 2.479, 13.87], [5.131, 6.245, 14.132], [2.84, 10.224, 14.478], [9.106, 2.401, 19.277], [2.282, 6.143, 11.244], [6.959, 3.396, 19.212], [5.013, 8.858, 14.602], [1.502, 1.563, 15.386], [6.291, 5.258, 20.255], [7.317, 8.67, 15.822], [6.795, 9.25, 14.403], [3.377, 3.93, 16.117], [6.266, 5.483, 16.294], [2.795, 8.091, 13.91], [9.264, 9.328, 17.496], [5.864, 3.517, 14.999], [3.543, 9.034, 19.434], [2.646, 1.946, 17.152], [9.185, 3.73, 12.12], [1.656, 3.703, 18.146], [3.648, 6.862, 16.083], [9.359, 5.263, 16.766], [5.381, 4.626, 12.742]]}, "structure_after_r2SCAN": {"cell_angstrom": [10.5, 10.5, 29.0], "elements": "Si O Si Si Si O O O O Si O O Si O O O O O Si O O Si O O Si Si O Si O Si O O O O Si O O Si O Si O O O Si Si O Si Si Si O Si O O O Si O O O O O O O O Si O O O O O Si O O Hf O Hf O O O O O O Hf O O O Hf Hf O Hf O O Hf Hf Hf O O Hf O Hf O O Hf Hf Hf O Hf O O O Hf O O Hf Hf Hf O O O O O O Hf O O Hf O O O O O O O O O O Hf O O Hf Hf O O O O O Lu O O Lu O O O O V O Lu O O O O Lu Lu O O V Lu", "tags": "0000100111000100000111001101100111011011100001101100001110011011110010002212121222122121222221112111211221222211221221211221112222211111121111111111111111111111111111", "positions_angstrom": [[8.664, 9.329, 6.108], [10.185, 8.838, 6.047], [7.684, 6.596, 5.961], [7.259, 2.282, 8.387], [7.768, 9.036, 11.526], [2.057, 10.131, 6.029], [5.978, 1.662, 7.593], [8.662, 3.995, 15.852], [4.581, 7.692, 11.552], [2.76, 2.33, 8.997], [9.453, 3.037, 5.114], [3.985, 9.291, 7.504], [4.941, 5.082, 6.134], [10.125, 10.223, 9.415], [10.035, 4.465, 7.363], [1.264, 8.725, 8.093], [8.048, 9.364, 7.628], [1.68, 3.224, 8.161], [7.469, 8.053, 8.428], [7.508, 3.994, 12.067], [3.539, 7.324, 9.24], [2.355, 0.422, 11.389], [6.226, 5.941, 5.618], [8.746, 0.332, 5.498], [5.189, 4.362, 9.066], [3.784, 6.59, 10.647], [8.416, 2.32, 7.272], [9.201, 0.8, 10.265], [4.091, 3.215, 9.218], [5.539, 1.998, 6.048], [4.389, 0.881, 5.777], [4.204, 3.151, 13.274], [0.348, 7.652, 10.34], [7.807, 1.26, 9.511], [3.386, 0.126, 6.819], [2.449, 1.758, 10.488], [0.491, 5.05, 9.759], [2.026, 5.938, 5.982], [8.743, 10.313, 11.494], [4.816, 9.314, 11.441], [6.68, 3.697, 9.021], [6.88, 1.986, 5.125], [7.811, 8.13, 5.36], [4.512, 8.522, 8.806], [0.859, 4.606, 8.277], [9.961, 2.099, 10.743], [0.747, 6.166, 10.95], [1.22, 8.806, 6.471], [4.399, 7.258, 14.439], [4.899, 5.332, 10.432], [9.922, 4.499, 5.734], [8.8, 5.603, 5.339], [1.813, 5.718, 7.583], [5.887, 7.891, 8.287], [4.608, 2.856, 14.795], [10.418, 5.599, 12.157], [6.29, 9.655, 11.915], [4.932, 5.23, 7.738], [3.539, 5.602, 5.516], [1.956, 9.666, 10.462], [1.496, 0.596, 12.709], [0.9, 5.006, 5.218], [4.743, 9.676, 9.884], [0.741, 9.047, 9.581], [7.763, 8.233, 10.067], [7.998, 8.281, 12.962], [4.967, 3.49, 5.824], [1.839, 7.519, 5.729], [3.779, 10.361, 12.136], [8.409, 1.913, 5.701], [7.998, 6.759, 7.576], [3.024, 1.074, 8.062], [6.828, 5.01, 22.175], [7.94, 3.26, 21.884], [5.839, 10.273, 19.404], [10.662, 10.258, 21.687], [7.941, 10.074, 18.881], [8.271, 1.511, 23.698], [1.692, 1.568, 20.074], [5.462, 1.508, 23.65], [10.66, 3.253, 21.682], [4.164, 10.258, 23.273], [4.051, 0.775, 18.758], [2.692, 10.257, 21.881], [7.942, -0.238, 21.885], [9.277, 0.635, 17.92], [1.577, 1.507, 22.164], [1.337, 5.107, 20.063], [1.578, 8.508, 22.166], [3.02, 8.509, 23.696], [3.019, 1.51, 23.689], [9.416, 3.258, 23.271], [1.578, 5.006, 22.164], [5.549, 6.46, 19.609], [1.297, 0.093, 17.93], [1.417, 8.54, 20.021], [6.829, 8.512, 22.173], [9.586, 0.943, 15.944], [10.945, 6.856, 19.528], [0.884, 5.128, 15.974], [5.412, -0.24, 21.69], [7.916, 8.224, 18.015], [1.059, 8.9, 16.737], [9.416, -0.24, 23.273], [8.273, 5.009, 23.7], [7.944, 2.098, 15.313], [10.714, 1.509, 23.643], [5.463, 5.009, 23.649], [2.691, 6.758, 21.882], [6.826, 1.511, 22.174], [0.891, 9.478, 14.859], [1.434, 7.076, 17.619], [4.165, 6.757, 23.274], [4.162, 3.258, 23.273], [2.482, 10.259, 19.569], [10.659, 6.757, 21.683], [5.462, 8.507, 23.646], [6.562, 8.273, 19.932], [3.019, 5.008, 23.695], [7.291, 0.276, 14.403], [6.254, 4.097, 17.613], [9.418, 6.758, 23.274], [8.272, 8.514, 23.7], [8.777, 6.424, 16.616], [0.733, 3.258, 19.515], [7.668, 1.734, 17.253], [5.411, 6.758, 21.69], [10.714, 5.006, 23.639], [5.411, 3.258, 21.691], [2.691, 3.26, 21.878], [10.714, 8.503, 23.642], [3.116, 9.369, 16.463], [3.885, 6.11, 18.471], [5.921, 9.463, 17.515], [9.986, 4.687, 18.291], [10.808, 0.898, 14.363], [6.263, 6.93, 17.659], [7.94, 6.761, 21.89], [2.725, 5.214, 17.04], [4.44, 8.195, 17.415], [9.092, 7.211, 19.218], [4.444, 1.317, 15.304], [6.593, 1.516, 20.034], [9.426, 2.32, 13.799], [5.448, 6.118, 13.944], [3.115, 10.083, 14.4], [9.569, 2.243, 19.085], [2.393, 6.093, 11.226], [7.408, 3.183, 19.059], [5.344, 8.673, 14.618], [1.845, 1.448, 15.317], [6.776, 5.056, 20.069], [7.744, 8.507, 15.705], [7.096, 9.101, 14.353], [3.778, 3.748, 15.943], [6.705, 5.289, 16.15], [3.136, 7.956, 13.786], [9.7, 9.12, 17.35], [6.226, 3.338, 14.816], [4.032, 8.79, 19.283], [3.082, 1.752, 17.044], [9.474, 3.657, 12.107], [2.104, 3.482, 17.977], [3.986, 6.669, 15.938], [9.799, 5.075, 16.639], [5.668, 4.491, 12.598]]}, "run_times": ["melt and quench of 2 cells with the learned potential PET-MAD, 64 runs (166 atoms): 2,154 to 5,784 s each on 4 vCPUs (AMD EPYC, Intel Xeon).", "r²SCAN relaxation, 128 runs (166 atoms): 105 to 1,331 s each on 16 vCPUs (AMD EPYC, Intel Xeon).", "HSE06 single point, 4 runs (166 atoms): 448 to 877 s each on 16 vCPUs (AMD EPYC, Intel Xeon)."]}